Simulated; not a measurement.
{"formula": "CaLa4Sn15", "space_group": "P4/mmm", "property": "electric field gradients and quadrupole couplings", "method": {"name": "r²SCAN", "program": "dft", "known_error": "In our tests on 74 crystals, 83 quadrupole couplings of various elements lay typically 10% from the measured ones, and within 25% four times in five, though small ones can be far off."}, "notes": ["Spin–orbit coupling is left out, which can move the gradients at and beside Sn. In our tests it moved some heavy elements' by next to nothing, and Bi's in Bi₂Se₃ by over half.", "The remaining notes are on the crystal's structure and ground state.", "r²SCAN puts grey tin, the reference for Sn, about 0.1 eV per atom too far below white tin, the metal (against the real difference in Mehl et al., arXiv:2010.07168). So a metal's formation energy can be about 0.1 eV too high for each Sn atom, as our fit to measured intermetallics also finds, with a wide scatter. That changes its energy above the hull only where elemental Sn is a competing phase."], "caution": "Some of these results are doubtful; see the notes after them.", "structure": {"cell": {"a": 4.781, "c": 24.009}, "sites": [["Ca", "1a", 0, 0, 0], ["La", "2g", 0, 0, 0.1997], ["La", "2g", 0, 0, 0.3993], ["Sn", "1c", 0.5, 0.5, 0], ["Sn", "2e", 0, 0.5, 0.5], ["Sn", "2h", 0.5, 0.5, 0.1977], ["Sn", "2h", 0.5, 0.5, 0.3997], ["Sn", "4i", 0, 0.5, 0.0971], ["Sn", "4i", 0, 0.5, 0.2991]], "relaxed_in": "r²SCAN", "starting_structure": "a calculated one from the Alexandria database"}, "values": {"sites": null}, "ground_state": {"method": "r²SCAN", "program": "dft", "energy_above_hull_meV_per_atom": 13, "magnetic_order": "none"}, "notes_on_the_results": {"notes": ["The gradients are for atoms at rest. Vzz is the tensor's principal value of largest size, in 10²¹ V/m², and η its asymmetry. C_Q is the size of eQVzz/h, for ¹³⁹La, which has spin 7/2 and Q = +206 mb (Stone, IAEA, INDC(NDS)-0833, 2021). A site's number counts its element's sites in the structure's order. None is given as a value, since a gradient at La didn't settle.", "The gradient at La1 didn't settle, since its Vzz of about +0.33 changes by 0.21 on a coarser mesh of k-points.", "The gradient at La2 didn't settle, since its Vzz of about +0.34 changes by 0.25 on a coarser mesh of k-points.", "Vzz at other sites: Ca −0.13, Sn1 +10.3, Sn2 +16.6, Sn3 +18.3, Sn4 +17.7, Sn5 +15.0, Sn6 +17.1.", "At another element's site that isn't called unsure, a coarser mesh of k-points may change the gradient by up to a quarter, or by 0.04 × 10²¹ V/m² where it is small."]}, "run_times": {"this_property": ["r²SCAN single point with electric field gradients, 2 runs (20 atoms): 11 s (162 k-points) and 18 s (507 k-points) on 16 vCPUs (AMD EPYC)."]}}